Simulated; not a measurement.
{"formula": "GeO", "space_group": "Imm2", "property": "large polarons", "method": {"name": "r²SCAN+rVV10, by Fröhlich's model and Feynman's solution of it, from the band masses, the Born charges and the vibrations at Γ, with the response to a field in r²SCAN", "program": "dft", "known_error": "In our tests on six simple semiconductors and halides, the electrons' coupling lay within 20% of the value that follows from measurements in five (listed by Devreese, arXiv:cond-mat/0004497) and was half of it in CuCl (whose measured phonon we took from memory), and holes, edges of d or f bands and compounds of Pb, Bi or Po weren't tested."}, "notes": ["Masses are in electron masses, at the polar phonons' energy from each band edge, and α is the Fröhlich coupling. The model leaves out short-range forces, which can trap a carrier whatever its α.", "Here k is in the reciprocal vectors of the cell that is given.", "The remaining notes are on the crystal's structure and ground state.", "The gap in r²SCAN+rVV10 is typically 20 to 30% too narrow, by our tests."], "caution": "Some of these results are doubtful; see the notes after them.", "structure": {"cell": {"a": 2.956, "b": 12.973, "c": 4.137}, "sites": [["Ge", "4d", 0, 0.1606, 0], ["O", "4d", 0, 0.2887, 0.244]], "relaxed_in": "r²SCAN+rVV10", "starting_structure": "a calculated one from the Alexandria database"}, "values": {"electron_frohlich_coupling": 1.6, "electron_polaron_binding_meV": 105, "electron_polaron_mass_m_e": 1.1, "hole_frohlich_coupling": 2.06, "hole_polaron_binding_meV": 136, "hole_polaron_mass_m_e": 2.1, "mean_longitudinal_polar_phonon_meV": 64}, "ground_state": {"method": "r²SCAN+rVV10", "program": "dft", "energy_above_hull_meV_per_atom": 265, "magnetic_order": "none"}, "notes_on_the_results": {"notes": ["ε∞ is 3.91 and ε₀ is 7.11, and 1/ε∞ − 1/ε₀, as a mean over directions, is 0.110. The longitudinal polar modes that screen most lie between 47 and 85 meV.", "Electrons, at a point near k = (0.47, 0.04, 0.01): the conductivity mass is 0.77, and α uses ⟨√m⟩² = 0.96. Summed over the polar modes, α is 1.60, and with a mean phonon of 64 meV the length √(ħ/2mω) is 7.9 Å. The polaron is bound by 105 meV, and its mass is 1.1. With the band's anisotropy, the coupling is taken to add to the polaron's mass as α = 2.03 would in a round band. By direction and band, the masses run from about 0.35 to 2.1 or more, so one mass stands for them only roughly.", "Holes, at a point near k = (0.28, 0, 0): the conductivity mass is 1.3, and α uses ⟨√m⟩² = 1.6. Summed over the polar modes, α is 2.06, and with a mean phonon of 64 meV the length √(ħ/2mω) is 6.2 Å. The polaron is bound by 136 meV, and its mass is 2.1. With the band's anisotropy, the coupling is taken to add to the polaron's mass as α = 2.49 would in a round band. By direction and band, the masses run from about 0.61 to 4.6 or more, so one mass stands for them only roughly.", "In this method a strain lowers the structure's energy, so it is mechanically unstable, and these values are for it undistorted.", "The remaining notes are on the crystal's structure and ground state.", "Another structure of this formula, one built by analogy with a form of PbO, in space group Pca2_1, lies 95 meV per atom below the crystal."]}, "run_times": {"this_property": ["r²SCAN+rVV10 finite-difference Γ-point phonons with their ground state (4 atoms, 240 k-points): 1.8 min on 16 vCPUs (Intel Xeon).", "r²SCAN DFPT permittivity and Born charges with their ground state (4 atoms, 240 k-points, 480-point k-mesh for the field's response in a reduced basis, 672-point k-mesh for the sum of the electric susceptibility): 3.3 min on 4 vCPUs (Intel Xeon).", "r²SCAN+rVV10 single point with band energies, 4 runs (4 atoms, 120 k-points): from 7 s (bands at 1 k-point) to 17 s (bands at 393 k-points) on 4 vCPUs (Intel Xeon), summing to 43 s.", "Together these used 45 vCPU-minutes."]}}